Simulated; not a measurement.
{"formula": "YAg2BiS4", "space_group": "P2/m", "property": "phonon spectrum", "method": {"name": "harmonic phonons by finite displacements in r²SCAN", "program": "Our DFT code for the forces and phonopy 4.13 for the interpolation, with our own scripts for the force constants and sums", "known_error": "In our tests of r²SCAN, 11 of 136 crystals with a measured structure had an imaginary mode, and in 7 crystals whose lowest mode was at 20i to 73i cm⁻¹, VASP's lay within 9 cm⁻¹ of it."}, "notes": ["The force constants are from frozen waves at 12 distinct wavevectors, on a superlattice that is at least 13 Å across.", "The LO–TO splitting is from Born charges and ε∞ found by perturbation theory in our DFT code with r²SCAN.", "The zone's boundary is listed only where a wave doubles the cell.", "The dispersion's lines are in the reciprocal axes of the conventional cell, and run from Γ up to the wave that doubles the primitive cell. A point with * is interpolated, which is least sure for the lowest branches, and can make a real mode imaginary. At ζ = 0 the longitudinal modes have their shift for that direction. A mode with * that lies below the lowest calculated one may be the interpolation's own error.", "A negative frequency is an imaginary one.", "Wavevectors q are in the reciprocal axes of the conventional cell.", "The vibrations are calculated without spin–orbit coupling, which can shift them with such heavy atoms.", "The remaining notes are on the crystal's structure and ground state.", "r²SCAN puts Cu's and Ag's filled d levels too high, so such a compound's gap is typically 0.6 to 1.1 eV too narrow, and can close.", "With spin–orbit coupling a gap in r²SCAN is usually too narrow, so it needn't be nearer the real one than the gap without."], "caution": "Some of these results are doubtful; see the notes after them.", "structure": {"cell": {"a": 6.665, "b": 4.013, "c": 6.997, "beta": 110.72}, "sites": [["Ag", "1a", 0, 0, 0], ["Ag", "1f", 0, 0.5, 0.5], ["Y", "1e", 0.5, 0.5, 0], ["Bi", "1g", 0.5, 0, 0.5], ["S", "2m", 0.2561, 0, 0.756], ["S", "2n", 0.2485, 0.5, 0.2413]], "relaxed_in": "r²SCAN", "starting_structure": "a calculated one from the Alexandria database"}, "values": {"has_imaginary_modes": true, "most_imaginary_frequency_cm-1": -19, "most_imaginary_at": "q = (1/2, 0, 0)", "highest_frequency_cm-1": 283, "optical_frequencies_at_gamma_cm-1": [34, 38, 46, 53, 56, 61, 61, 77, 125, 133, 145, 186, 189, 191, 192, 202, 202, 221, 235, 256, 275], "frequencies_at_zone_boundary_cm-1": {"q = (1/2, 0, 0)": [-19, 22, 36, 37, 48, 49, 56, 64, 65, 74, 85, 90, 107, 135, 180, 199, 201, 204, 218, 224, 226, 241, 264, 280], "q = (0, 0, 1/2)": [25, 28, 39, 45, 46, 48, 55, 59, 60, 67, 68, 91, 125, 125, 178, 196, 199, 208, 218, 228, 240, 245, 267, 283], "q = (1/2, 1/2, 1/2)": [31, 32, 40, 41, 56, 57, 61, 69, 74, 87, 130, 137, 151, 179, 185, 187, 188, 194, 196, 223, 239, 243, 256, 280], "q = (1/2, 0, 1/2)": [32, 33, 33, 37, 41, 48, 61, 75, 79, 83, 91, 120, 130, 150, 186, 189, 189, 202, 215, 219, 245, 250, 252, 260], "q = (0, 1/2, 0)": [34, 42, 46, 53, 54, 57, 63, 77, 79, 108, 115, 138, 160, 175, 187, 191, 196, 214, 218, 221, 234, 238, 251, 269], "q = (1/2, 1/2, 0)": [34, 37, 42, 42, 48, 59, 60, 65, 78, 98, 100, 116, 134, 153, 200, 201, 210, 211, 221, 221, 225, 245, 252, 269], "q = (0, 1/2, 1/2)": [37, 43, 47, 55, 57, 62, 68, 72, 77, 79, 103, 121, 132, 149, 200, 203, 212, 213, 219, 220, 224, 249, 250, 271]}, "dispersion_cm-1": {"(ζ, 0, 0)": {"ζ = 0": [0, 0, 0, 34, 38, 50, 54, 61, 61, 64, 88, 125, 133, 145, 186, 189, 192, 199, 202, 202, 235, 256, 267, 275], "ζ = 1/8*": [-14, 7, 24, 37, 38, 50, 56, 59, 60, 66, 87, 123, 126, 143, 186, 188, 194, 201, 203, 205, 233, 253, 268, 276], "ζ = 1/4*": [-21, 10, 37, 40, 44, 50, 54, 59, 61, 69, 86, 111, 117, 139, 183, 194, 197, 202, 211, 212, 230, 248, 268, 278], "ζ = 3/8*": [-11, -10, 36, 42, 49, 50, 57, 58, 65, 72, 85, 96, 110, 136, 181, 198, 199, 203, 216, 220, 226, 244, 265, 279], "ζ = 1/2": [-19, 22, 36, 37, 48, 49, 56, 64, 65, 74, 85, 90, 107, 135, 180, 199, 201, 204, 218, 224, 226, 241, 264, 280]}, "(0, ζ, 0)": {"ζ = 0": [0, 0, 0, 34, 40, 46, 53, 56, 61, 76, 77, 125, 145, 177, 186, 189, 191, 202, 202, 221, 235, 256, 266, 275], "ζ = 1/8*": [12, 22, 37, 41, 46, 48, 50, 58, 63, 70, 90, 123, 134, 170, 184, 190, 196, 208, 214, 218, 232, 252, 268, 272], "ζ = 1/4": [22, 36, 41, 47, 48, 50, 57, 62, 68, 80, 113, 121, 122, 160, 188, 199, 200, 217, 218, 225, 227, 242, 263, 272], "ζ = 3/8*": [33, 38, 46, 52, 52, 60, 63, 69, 74, 100, 118, 124, 149, 159, 190, 192, 207, 210, 221, 226, 229, 240, 253, 272], "ζ = 1/2": [34, 42, 46, 53, 54, 57, 63, 77, 79, 108, 115, 138, 160, 175, 187, 191, 196, 214, 218, 221, 234, 238, 251, 269]}, "(0, 0, ζ)": {"ζ = 0": [0, 0, 0, 34, 38, 47, 54, 58, 61, 61, 80, 133, 133, 186, 189, 191, 192, 202, 202, 213, 228, 256, 272, 275], "ζ = 1/8*": [11, 13, 25, 36, 38, 47, 55, 59, 59, 60, 79, 126, 133, 170, 185, 191, 194, 206, 210, 214, 229, 255, 271, 277], "ζ = 1/4*": [22, 25, 37, 37, 40, 50, 55, 59, 59, 64, 75, 107, 132, 148, 181, 193, 197, 210, 212, 221, 231, 253, 270, 280], "ζ = 3/8*": [29, 32, 32, 43, 44, 50, 52, 58, 60, 68, 82, 84, 128, 132, 179, 195, 199, 209, 216, 226, 236, 249, 268, 282], "ζ = 1/2": [25, 28, 39, 45, 46, 48, 55, 59, 60, 67, 68, 91, 125, 125, 178, 196, 199, 208, 218, 228, 240, 245, 267, 283]}}, "density_of_states": {"bin_width_cm-1": 20, "percent_of_modes": [0, 10, 17, 12, 5, 3, 7, 4, 4, 8, 11, 8, 7, 6, 0], "percent_imaginary": 0.1}, "mean_frequency_cm-1": null, "zero_point_energy_meV_per_atom": null, "vibrational_entropy_J_per_K_mol_atoms": null, "isochoric_heat_capacity_J_per_K_mol_atoms": null}, "ground_state": {"method": "r²SCAN", "program": "our DFT code", "energy_above_hull_meV_per_atom": 26, "magnetic_order": "none"}, "notes_on_the_results": {"notes": ["There are imaginary modes at 1 of the 12 wavevectors that were calculated. The lowest calculated mode is 19i cm⁻¹ at q = (1/2, 0, 0). It has 64% of its kinetic energy on S and 32% on Y, and moves the atoms mostly along b. S moves furthest. So the crystal would probably distort at 0 K, unless zero-point motion prevents it. Heat can make such a structure stable, which harmonic phonons can't show.", "The optical frequencies at Γ are without the shift of the longitudinal modes, which takes none above the highest.", "The sums over the modes don't count as values, since they need every mode to be real. With every imaginary mode taken as a real one of the same size, the sums over the zone give a mean frequency of 137 cm⁻¹, a zero-point energy of 25.5 meV per atom, and at 298 K an entropy of 41.5 and a heat capacity of 23.8 J/(K·mol of atoms)."]}, "run_times": {"this_property": ["Our DFT code, r²SCAN single point, 25 runs (8 atoms, 128 k-points): 12 to 22 s each on 4 vCPUs (AMD EPYC), summing to 8.0 min.", "Our DFT code, r²SCAN single point, 78 runs: from 9 s (16 atoms, 64 k-points) to 43 s (32 atoms, 32 k-points) on 16 vCPUs, summing to 22 min.", "Our DFT code, r²SCAN DFPT permittivity and Born charges with their ground state (8 atoms, 96 k-points, 462-point k-mesh for the density and further k-points of its own for the field's response): 68 s on 16 vCPUs (AMD EPYC).", "phonopy, phonon spectrum and thermal properties from given force constants (8 atoms): 2 s on 4 vCPUs (AMD EPYC).", "phonopy, phonon density of states from given force constants (8 atoms): 2 s on 4 vCPUs (AMD EPYC).", "phonopy, phonon dispersion from given force constants (8 atoms): 2 s on 4 vCPUs (AMD EPYC).", "Together these used 6.8 vCPU-hours."]}}